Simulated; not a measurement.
{"material": "amorphous Mo₆₂Ta₂₄B₁₄", "family": "amorphous metals", "design": {"base": "Mo", "second": "B", "second_percent": 14, "third": "Ta", "third_percent": 24, "fourth": null, "fourth_percent": 0}, "nominal_atomic_percent": {"B": 14.0, "Mo": 62.0, "Ta": 24.0}, "method": "One cell of this glass, which learned potentials quenched from the melt and DFT then relaxed. One cell's values scatter about the glass's. So fast a quench leaves more disorder than a real glass has, and the composition may really crystallise or unmix. VASP then calculated the cells in r²SCAN at one k-point, without spin. A cell counts as relaxed if no force is over 0.15 eV/Å. A learned potential proposes how the ions follow a strain, and directions in which it slides are pinned. That can leave one cell's modulus a fifth too high. The moduli are Voigt's averages, an upper bound. Neighbours are counted within the mean of their solid-angle shells (but within 0.4 Å of the sum of their covalent radii for a pair of B or P with B, Si, P or Ge), and their means are over the atoms. The mean bond length averages each kind of bond's median. The formation energy is from the elements' crystals and molecules, whose runs had their own cutoff and k-meshes, with no correction.", "check_against_measurements": {"summary": "Against measurements on amorphous metals, this method's mean error, and its root-mean-square error in a change, were: density 3% high and 9% (31 cases); Young's modulus 9% low and 17% (58 cases, and 2 with no value). Over amorphous materials of all sorts, they were 1% high and 2% for 50 bond lengths, and 1% high and 13% for 53 coordination numbers. No formation energy or thermal conductivity was compared. Magnetisations were compared almost only for alloys rich in Fe, Co and Ni. The spins start parallel, so a dilute alloy can keep a moment here and really be no ferromagnet, as Co₄₅Y₅₅ did, with 0.12 T.", "properties": {"density": {"bar": "missed, with an error in a change of 9%, against a bar of 5.5% and 80% for predicting no change", "least_change_taken_as_resolved": "10%"}, "Young's modulus": {"bar": "missed, with an error in a change of 17% (20% among films), against a bar of 11% and 81% for predicting no change", "least_change_taken_as_resolved": "22%"}}}, "caution": "Some of these results are doubtful; see the notes after them.", "atoms_in_the_cell": {"B": 14, "Mo": 62, "Ta": 24}, "density_g_per_cm3": 11.29, "mean_coordination": 12.38, "mean_bond_length_angstrom": 2.814, "formation_energy_ev_per_atom": 0.126, "failures": ["It gave no elastic constants. The learned potential, which proposes the ions' moves, kept sliding into other minima."], "structure_from_the_learned_potential": {"cubic_cell_side_angstrom": 11.553, "positions_angstrom": {"B": [[7.271, 7.727, 6.119], [9.163, 2.018, 5.668], [0.941, 5.434, 9.398], [2.029, 8.057, 7.991], [7.251, 2.33, 2.931], [10.423, 1.281, 9.856], [3.563, 4.385, 2.374], [3.209, 5.363, 0.829], [6.307, 4.583, 10.957], [5.051, 9.735, 4.106], [4.845, 5.641, 6.723], [5.935, 1.955, 1.773], [11.444, 2.721, 2.684], [1.175, 7.762, 3.314]], "Mo": [[7.251, 9.309, 7.874], [11.218, 7.15, 4.963], [5.217, 0.307, 0.412], [4.781, 6.099, 10.533], [8.216, 5.78, 0.334], [5.993, 9.745, 1.951], [6.741, 5.366, 5.851], [2.387, 1.209, 0.249], [7.811, 7.646, 10.124], [10.279, 8.58, 0.385], [10.903, 4.456, 7.833], [9.486, 8.938, 6.219], [7.587, 5.168, 9.217], [11.069, 4.695, 3.578], [7.937, 0.261, 6.66], [3.836, 1.687, 9.772], [10.473, 1.962, 7.651], [10.268, 11.045, 8.086], [6.307, 7.461, 3.712], [6.028, 6.923, 8.086], [2.086, 7.624, 5.611], [5.49, 8.838, 10.38], [9.892, 8.752, 9.138], [9.152, 9.025, 3.189], [11.404, 2.615, 5.174], [11.08, 1.532, 0.634], [3.961, 5.655, 4.534], [2.447, 7.249, 10.138], [0.816, 10.676, 0.81], [7.265, 9.689, 4.829], [1.818, 5.835, 2.9], [7.959, 3.093, 7.633], [7.959, 0.958, 0.824], [9.854, 11.113, 2.085], [0.935, 9.317, 9.685], [1.533, 8.3, 1.137], [5.361, 1.806, 7.555], [5.409, 5.682, 1.804], [4.599, 3.412, 0.393], [10.235, 10.875, 10.879], [2.368, 3.247, 4.116], [3.749, 1.197, 5.098], [4.335, 7.931, 0.867], [3.73, 1.796, 2.39], [7.4, 3.476, 1.018], [9.382, 4.279, 5.659], [6.606, 2.297, 10.262], [8.75, 6.903, 4.505], [5.414, 3.525, 3.397], [10.316, 6.091, 10.185], [0.327, 3.276, 10.151], [4.339, 3.623, 6.037], [6.954, 2.423, 5.253], [0.811, 5.827, 0.161], [7.506, 7.794, 1.39], [3.135, 11.535, 7.822], [3.899, 9.076, 8.158], [2.712, 4.314, 10.266], [9.404, 2.091, 3.255], [3.018, 5.964, 7.754], [0.583, 9.563, 6.92], [8.255, 0.688, 9.263]], "Ta": [[6.125, 0.373, 3.493], [5.655, 11.195, 9.16], [1.035, 0.794, 3.141], [8.878, 6.643, 7.465], [3.193, 10.296, 10.784], [1.272, 4.963, 5.833], [8.016, 4.698, 3.211], [9.23, 3.228, 10.156], [10.243, 4.05, 1.088], [7.767, 10.109, 11.127], [4.923, 8.002, 5.885], [5.113, 4.17, 8.731], [1.006, 0.512, 9.475], [3.562, 8.048, 3.308], [10.557, 6.827, 2.141], [3.344, 10.651, 2.366], [2.223, 2.841, 7.633], [0.347, 9.681, 3.811], [2.895, 10.191, 5.2], [1.035, 0.547, 6.229], [5.357, 10.933, 6.257], [1.629, 3.48, 1.342], [0.136, 6.997, 7.758], [10.025, 11.439, 5.031]]}}, "structure_relaxed_by_dft": {"cubic_cell_side_angstrom": 11.538, "positions_angstrom": {"B": [[7.175, 7.775, 6.065], [9.101, 1.967, 5.673], [1.182, 4.846, 8.51], [2.087, 8.0, 8.091], [7.22, 2.212, 2.954], [10.424, 1.306, 9.924], [3.557, 4.387, 2.333], [3.396, 5.429, 0.658], [6.736, 4.133, 10.612], [5.002, 9.682, 4.122], [4.856, 5.695, 6.706], [5.923, 1.926, 1.664], [0.039, 2.924, 2.729], [1.087, 7.704, 3.32]], "Mo": [[7.166, 9.268, 7.889], [11.202, 7.165, 5.055], [5.063, 0.206, 0.455], [5.511, 5.985, 10.888], [8.27, 5.614, 0.124], [5.936, 9.699, 1.947], [6.713, 5.393, 5.777], [2.297, 1.172, 0.281], [7.779, 7.52, 10.017], [10.225, 8.224, 0.022], [10.622, 4.376, 7.842], [9.499, 9.063, 6.192], [7.777, 5.085, 8.866], [10.941, 4.798, 3.783], [7.936, 0.205, 6.813], [3.68, 1.76, 9.828], [10.384, 1.899, 7.67], [10.29, 10.993, 8.163], [6.241, 7.561, 3.697], [5.878, 6.977, 8.2], [2.065, 7.693, 5.657], [5.499, 8.808, 10.501], [9.915, 8.668, 9.155], [8.907, 9.197, 3.046], [11.337, 2.639, 5.196], [10.993, 1.726, 0.689], [3.856, 5.655, 4.572], [3.099, 7.267, 10.108], [0.799, 10.59, 0.836], [7.23, 9.786, 4.855], [1.633, 5.771, 2.692], [7.793, 2.832, 7.651], [7.961, 0.789, 1.195], [10.081, 11.171, 2.113], [0.956, 9.099, 9.73], [1.486, 8.222, 1.112], [5.315, 1.813, 7.602], [5.369, 5.719, 1.999], [4.709, 3.438, 0.355], [10.243, 10.88, 11.007], [2.262, 3.359, 4.041], [3.618, 1.332, 5.11], [4.235, 7.939, 0.946], [3.694, 1.86, 2.336], [7.467, 3.448, 1.116], [9.177, 4.244, 5.736], [6.502, 1.928, 10.548], [8.686, 7.039, 4.469], [5.383, 3.466, 3.396], [10.351, 5.99, 10.016], [0.404, 3.303, 10.085], [4.359, 3.653, 6.044], [6.9, 2.33, 5.189], [0.993, 6.051, 11.389], [7.425, 7.644, 1.345], [3.095, 0.074, 7.806], [3.853, 9.182, 8.105], [2.859, 4.516, 10.069], [9.431, 2.211, 3.263], [3.014, 5.975, 7.724], [0.61, 9.56, 6.982], [8.309, 0.608, 9.409]], "Ta": [[5.879, 0.355, 3.439], [5.57, 11.153, 9.141], [0.968, 0.901, 3.203], [8.858, 6.795, 7.325], [3.108, 10.285, 10.781], [1.23, 5.015, 5.973], [8.058, 4.824, 3.167], [9.126, 3.177, 10.26], [10.469, 4.336, 1.132], [7.742, 10.067, 11.166], [4.875, 8.035, 5.902], [5.202, 4.137, 8.795], [0.972, 0.491, 9.502], [3.42, 8.052, 3.347], [10.541, 7.064, 2.274], [3.224, 10.675, 2.379], [2.138, 2.826, 7.615], [0.423, 9.713, 3.863], [2.905, 10.284, 5.205], [0.928, 0.545, 6.27], [5.355, 11.038, 6.216], [1.747, 3.565, 1.107], [0.175, 6.941, 7.801], [9.938, 11.424, 4.985]]}}, "notes_on_the_results": {"known_limit": "This method's moduli of metallic glasses are probably too high for r²SCAN, because DFT's stresses are taken along the ions' moves that a learned potential proposes. "}, "run_times": ["melt and quench on the learned potential PET-MAD-S 1.6 (with VASP's single points, to correct its pressure), 6 runs (100 atoms): 8,112 to 8,175 s each on 4 vCPUs (AMD EPYC).", "r²SCAN relaxation in VASP, 6 runs (100 atoms): 1,658 to 3,211 s each on 16 vCPUs (AMD EPYC, Intel Xeon).", "r²SCAN elastic constants in VASP, 5 runs (100 atoms): 1,876 to 3,702 s each on 16 vCPUs (AMD EPYC).", "r²SCAN elastic constants in VASP, with no result: 436 s on 16 vCPUs (AMD EPYC)."]}